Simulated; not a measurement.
{"formula": "CsCrCl3", "space_group": "C2/c", "property": "magnetic ordering temperature, exchange couplings and magnons", "method": {"name": "r²SCAN+U+rVV10 (U = 1 eV on Cr) fit to collinear orders' energies, with a classical Monte Carlo", "program": "The DFT code and UppASD 6.0.2", "known_error": "On oxides and fluorides with a U it was mostly too low, and came within a quarter of the measured ordering temperature for 7 of 9 in our first test but only 1 of 11 in a second, where it gave 0.1 to 2 times the measured one, and it was far too high for a ferromagnetic iodide."}, "notes": ["The couplings are from the energies of collinear orders, with the relaxed crystal held. 12 runs were made, in cells of up to 40 atoms. The k-meshes have 8 to 16 points.", "The magnons are from linear spin-wave theory without anisotropy.", "The Curie–Weiss temperature is much rougher than an ordering temperature, and can have the wrong sign where couplings compete.", "A coupling's neighbours are the number of such pairs that an atom of its first site has, on average.", "With the same couplings, quantum spins S would have mean-field and Curie–Weiss temperatures (S + 1)/S times as large as these classical ones.", "With a U the couplings and magnons may still be too strong. Classical spins order too low, which can hide that in the temperature.", "The remaining notes are on the crystal's structure and ground state.", "In our tests on five chlorides and bromides, the gap in r²SCAN with a U was up to 1.5 eV too narrow.", "r²SCAN+U+rVV10 can choose the wrong magnetic order, or give one to a crystal that really has none.", "With a U, an order of the d orbitals can distort a crystal far more than it really does."], "caution": "Some of these results are doubtful; see the notes after them.", "structure": {"cell": {"a": 7.249, "b": 12.278, "c": 6.157, "beta": 92.73}, "sites": [["Cs", "4e", 0, 0.3366, 0.25], ["Cr", "4a", 0, 0, 0], ["Cl", "4e", 0, 0.8464, 0.25], ["Cl", "8f", 0.2431, 0.0841, 0.218]], "relaxed_in": "r²SCAN+U+rVV10 (U = 1 eV on Cr)", "starting_structure": "a calculated one from the Materials Project"}, "values": {"neel_temperature_K": 22, "mean_field_temperature_K": 181, "curie_weiss_temperature_K": -188, "model_keeps_the_order": true, "magnon_bandwidth_meV": 23, "fastest_magnon_speed_km_per_s": 11, "slowest_magnon_speed_km_per_s": 1.2, "mean_spins_with_what_they_induce_μB": {"Cr": 4.0}, "chief_couplings": [{"pair": "Cr–Cr", "distance_Å": 3.08, "neighbours": 2, "spins": "opposed", "J_meV": -23.8}, {"pair": "Cr–Cr", "distance_Å": 6.16, "neighbours": 2, "spins": "parallel", "J_meV": -0.6}, {"pair": "Cr–Cr", "distance_Å": 7.13, "neighbours": 2, "spins": "opposed", "J_meV": -0.13}, {"pair": "Cr–Cr", "distance_Å": 7.13, "neighbours": 2, "spins": "opposed", "J_meV": 0.06}, {"pair": "Cr–Cr", "distance_Å": 7.25, "neighbours": 2, "spins": "parallel", "J_meV": 0.13}]}, "measured": ["Measured on CsCrCl3 (phase not stated): Néel temperature 16 K (neutron diffraction)."], "ground_state": {"method": "r²SCAN+U+rVV10", "program": "dft", "energy_above_hull_meV_per_atom": 0, "magnetic_order": "antiferromagnetic"}, "notes_on_the_results": {"notes": ["They are fitted to E = −Σ J e·e over pairs of unit vectors, so a positive J favours parallel spins. There are 5 couplings, out to 7.2 Å, which take in those of longer bonds. The fit misses the energies by 0.03 meV per spin, where those energies span 48 meV per spin.", "All of one atom's couplings add up to: Cr +46.9 meV. In such a sum each counts as positive where it favours this order. In the model, parallel spins lie 48 meV per spin above this order, with the structure held.", "In the model this order is stable against every small turn, so no spiral, canting or other order lies lower.", "In one direction its order has next to no stiffness, since its layers or chains are hardly coupled or since couplings cancel, and a lone layer or chain of such spins never quite orders. So the Monte Carlo's figure is only an estimate: the temperature at which the order spreads across the finite sample that was simulated, or across one of its layers. Whether and where the real crystal orders would depend on its anisotropy and on quantum fluctuations, which are left out.", "The remaining notes are on the crystal's structure and ground state.", "The crystal's relaxation began in space group C2/m with 10 atoms in the primitive cell, and didn't keep that symmetry."]}, "run_times": {"this_property": ["r²SCAN+U+rVV10 single point, 12 runs (spin-polarised): from 12 s (20 atoms, 16 k-points) to 32 s (40 atoms, 8 k-points) on 16 vCPUs (AMD EPYC), summing to 4.1 min.", "UppASD, classical Heisenberg Monte Carlo temperature scan with the model's ground state and spin waves (4 spins and 20 couplings per cell, supercells of some thousands of spins): 38 s on 16 vCPUs (AMD EPYC).", "Together these used 75 vCPU-minutes."]}}